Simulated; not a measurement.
{"material": "amorphous SiO₂/largely crystalline HfO₂ with an oxide layer of 75% Al and 25% Ca", "family": "dipole layers between amorphous silica and largely crystalline hafnia", "design": {"dopant": "Ca", "codopant": "Al", "share": 75}, "added_cations_1e14_per_cm2": {"Al": 5.44, "Ca": 1.81}, "method": "Learned potentials made this structure. NEP89 quenched the two films, and PET-MAD relaxed them, and then, with every mass set to 25 u, melted the middle of the stack at 5000 K, held it at 3200 K for 4.5 ps, cooled it to 1400 K in 9 ps and then to 100 K, and relaxed it. r²SCAN at 500 eV (PAW, Γ point, dipole correction) then relaxed it for up to 12 steps, towards 0.12 eV/Å. Atoms tagged 0 stayed where the potentials put them, and those tagged 2 moved as one body. The undoped stacks' and crystalline oxides' values were calculated beforehand in the DFT code, with the same PAW files. A threshold shift is the vacuum step of a blank, which is the same stack with a layer of HfO₂, less this stack's.", "check_against_measurements": "This method missed its check: for six elements, differences between mean shifts were 0.32 V off, where 0.25 was allowed and predicting no change gives 0.44. That supports a large change's direction, and not its size. The other quantities are unchecked. Measured with Al alone, in other stacks: +40 mV for each 10¹⁴/cm² (Suarez-Segovia et al., IEEE Electron Device Letters), and +0.12 V for 0.56 nm of its oxide (Zheng et al., IEEE Transactions on Electron Devices, 2022). No measured shift was compared for Ca.", "limits": "There is no silicon channel, gate metal or fixed charge, and the layer was put at the interface by hand. The potentials have no explicit long-range electrostatics. PET-MAD's energies favour large dipoles more than r²SCAN's do, so it probably exaggerates differences between layers. The slab's free faces can set its gap. The melt's height is fixed by an assumed volume for each oxide, which the added thickness mostly repeats.", "note": "This is one small glass. Its step scatters from glass to glass by 0.6 to 1.2 V, depending on the layer, so only the mean of many is a prediction. A state's shares are as the DFT code divides it among the atoms, and another division would give other shares.", "zero_of_the_shifts": "The blank only adds HfO₂ to HfO₂, which should shift nothing, yet its vacuum step lies 0.26 ± 0.05 V from that of the stack with no layer, for an unknown cause. So the zero of these shifts is unsure by about that much, and those from the blank were mostly more negative than the measured ones. This layer's mean shift is negative from the blank and positive from the stack with no layer, so the calculation doesn't show which way it moves a threshold.", "threshold_shift_of_all_cells_V": {"mean": -0.211, "standard_error": 0.076, "cells": 126, "mean_from_the_stack_with_no_layer": 0.06}, "r2SCAN": {"vacuum_step_hafnia_less_silica_eV": -0.989, "slab_gap_eV": 3.612, "highest_filled_state_shares": {"O": 0.95, "Si": 0.0, "Hf": 0.01, "Al": 0.03, "Ca": 0.0}, "lowest_empty_state_shares": {"O": 0.39, "Si": 0.0, "Hf": 0.6, "Al": 0.01, "Ca": 0.0}, "threshold_shift_V": 0.013, "largest_force_left_eV_per_angstrom": 0.096, "dopants": {"Al": {"effective_coordination_number": 3.85, "oxygen_bond_angstrom": 1.764, "share_of_its_oxygens_on_Si": 0.4, "share_of_its_oxygens_on_Hf": 0.5}, "Ca": {"effective_coordination_number": 6.08, "oxygen_bond_angstrom": 2.447, "share_of_its_oxygens_on_Si": 0.57, "share_of_its_oxygens_on_Hf": 0.5}}, "Si_O_Si_bridges": 44, "oxygens_on_one_Si": 9, "O_O_bonds": 0}, "structure_from_the_learned_potentials": {"cell_angstrom": [10.5, 10.5, 29.0], "elements": "O O O O O O Si O Si Si Si O O O O O Si Si Si O O O O O O Si Si Si O O O Si O O O O Si O O O O Si O O O O Si Si O O Si Si O O Si O O O O O Si Si Si Si O O O Si O O O Si O O Hf O O Hf O Hf O O O Hf O Hf O O O O Hf O Hf Hf Hf Hf O O O O O O Hf O O O Hf O Hf O O O O Hf O O Hf Hf O O O Hf O O Hf O Hf O O O Hf Hf O O O Hf Hf O O O O Hf O O Al O O Ca O Ca Al Al O Al O O Al Al O O O O O", "tags": "1011100110110100010100100110001000010111100100001000111100111110010101012111221222212211122121112112112221111211222212122112211221112212211122211111111111111111111", "positions_angstrom": [[7.885, 2.454, 10.212], [5.072, 6.774, 6.661], [5.944, 5.71, 9.81], [8.326, 4.328, 12.032], [1.125, 8.334, 12.052], [7.881, 7.636, 6.324], [1.552, 8.604, 6.667], [6.137, 8.358, 10.889], [4.391, 5.269, 9.865], [4.148, 9.952, 6.499], [6.873, 9.86, 11.034], [3.833, 6.279, 11.006], [2.979, 3.093, 6.569], [4.017, 4.435, 13.009], [3.766, 5.393, 8.391], [9.77, 1.144, 8.756], [4.413, 2.364, 6.8], [4.107, 0.417, 12.052], [8.202, 1.289, 9.16], [4.19, 3.776, 10.474], [1.189, 4.68, 8.15], [5.832, 3.13, 6.492], [2.184, 0.22, 12.383], [2.469, 7.542, 7.531], [9.342, 5.638, 5.603], [0.959, 6.782, 11.73], [0.57, 2.912, 15.602], [9.357, 4.074, 6.05], [6.7, 7.83, 8.516], [0.802, 9.751, 7.53], [1.119, 6.543, 10.113], [0.252, 5.694, 9.011], [4.373, 0.968, 5.952], [9.897, 6.681, 8.011], [2.63, 5.498, 6.068], [8.086, 6.72, 10.644], [3.447, 0.871, 8.953], [8.31, 1.758, 12.736], [0.535, 10.069, 10.261], [6.16, 3.181, 12.106], [10.02, 6.243, 12.196], [7.42, 2.819, 6.772], [1.883, 1.278, 8.77], [4.5, 6.919, 13.493], [0.444, 3.66, 5.962], [4.423, 2.023, 8.388], [1.805, 4.212, 6.694], [0.62, 0.262, 8.77], [5.758, 0.367, 11.567], [3.784, 10.035, 8.092], [9.432, 7.019, 6.471], [6.34, 7.835, 6.938], [9.153, 8.305, 19.88], [9.74, 4.832, 9.925], [6.703, 7.131, 9.949], [1.996, 6.022, 12.706], [8.34, 2.939, 5.364], [7.462, 1.465, 7.705], [4.373, 9.979, 13.378], [3.629, 0.402, 10.469], [4.597, 3.305, 11.978], [8.994, 5.497, 11.202], [3.595, 5.968, 12.586], [3.541, 6.37, 7.116], [8.438, 3.956, 7.448], [7.636, 10.366, 9.714], [2.795, 9.296, 5.794], [7.701, 2.856, 11.79], [5.598, 9.187, 6.374], [10.416, 10.452, 13.077], [0.24, 7.899, 5.927], [0.902, 9.889, 11.81], [7.787, 3.106, 21.618], [4.776, 5.376, 15.89], [2.296, 6.309, 19.579], [1.282, 4.387, 15.74], [7.786, 10.107, 21.619], [3.948, 1.352, 22.115], [8.859, 2.681, 17.866], [1.283, 6.601, 23.21], [7.83, 1.354, 23.575], [10.315, 6.603, 21.816], [10.314, 3.103, 21.818], [7.773, 3.115, 19.501], [2.578, 4.852, 23.586], [1.283, 3.101, 23.211], [0.84, 7.039, 18.411], [1.207, 1.5, 19.642], [8.988, 1.284, 19.997], [7.83, 4.854, 23.573], [6.537, 3.101, 23.205], [3.136, 8.352, 19.873], [9.2, 4.852, 22.103], [2.522, 3.093, 19.435], [4.812, 4.98, 17.846], [7.402, 10.204, 19.474], [0.137, 1.352, 23.631], [4.323, 1.006, 16.016], [8.12, 4.952, 16.376], [5.391, 1.351, 23.636], [3.73, 1.208, 19.835], [3.011, 5.988, 17.755], [1.283, 10.101, 23.211], [0.136, 4.853, 23.632], [2.537, 6.605, 21.629], [6.657, 2.367, 16.216], [1.384, 6.226, 16.482], [6.198, 3.635, 18.44], [5.457, 1.708, 17.59], [10.313, 10.102, 21.82], [5.826, 6.384, 18.647], [0.879, 9.858, 18.288], [5.061, 10.102, 21.823], [6.537, 6.601, 23.204], [2.578, 1.355, 23.588], [5.39, 8.351, 23.636], [7.045, 9.17, 16.297], [9.2, 1.352, 22.103], [1.251, 4.57, 19.481], [2.535, 3.106, 21.628], [7.788, 6.606, 21.618], [7.447, 6.872, 19.537], [2.586, 7.177, 15.39], [2.578, 8.354, 23.585], [3.95, 8.352, 22.114], [8.004, 7.646, 17.579], [9.963, 8.404, 18.034], [5.39, 4.852, 23.636], [7.829, 8.353, 23.573], [8.481, 4.976, 19.931], [2.434, 10.213, 19.601], [10.224, 1.191, 18.3], [0.136, 8.351, 23.633], [5.061, 3.102, 21.823], [8.782, 10.164, 17.776], [6.537, 10.101, 23.205], [9.201, 8.352, 22.103], [3.732, 3.098, 17.722], [6.461, 1.441, 19.515], [6.51, 8.544, 19.994], [5.062, 6.601, 21.822], [3.948, 4.851, 22.115], [2.535, 10.108, 21.629], [3.796, 4.791, 19.965], [1.445, 0.526, 14.023], [1.498, 2.21, 14.442], [6.117, 10.213, 17.747], [6.196, 8.412, 13.368], [2.162, 10.01, 15.156], [3.609, 3.12, 15.19], [3.888, 10.04, 15.137], [8.61, 0.194, 13.369], [10.084, 7.212, 16.21], [8.397, 6.569, 16.087], [0.895, 2.124, 16.993], [7.922, 9.538, 12.224], [8.177, 3.247, 16.277], [4.308, 6.968, 15.283], [5.026, 8.648, 15.599], [7.353, 7.517, 15.079], [9.525, 2.814, 15.229], [3.935, 1.979, 12.58], [7.823, 10.213, 14.86]]}, "structure_after_r2SCAN": {"cell_angstrom": [10.5, 10.5, 29.0], "elements": "O O O O O O Si O Si Si Si O O O O O Si Si Si O O O O O O Si Si Si O O O Si O O O O Si O O O O Si O O O O Si Si O O Si Si O O Si O O O O O Si Si Si Si O O O Si O O O Si O O Hf O O Hf O Hf O O O Hf O Hf O O O O Hf O Hf Hf Hf Hf O O O O O O Hf O O O Hf O Hf O O O O Hf O O Hf Hf O O O Hf O O Hf O Hf O O O Hf Hf O O O Hf Hf O O O O Hf O O Al O O Ca O Ca Al Al O Al O O Al Al O O O O O", "tags": "1011100110110100010100100110001000010111100100001000111100111110010101012111221222212211122121112112112221111211222212122112211221112212211122211111111111111111111", "positions_angstrom": [[7.881, 2.472, 10.189], [5.072, 6.774, 6.661], [5.949, 5.71, 9.808], [8.312, 4.34, 12.02], [1.111, 8.34, 12.058], [7.881, 7.636, 6.324], [1.552, 8.604, 6.667], [6.137, 8.355, 10.885], [4.392, 5.281, 9.868], [4.148, 9.952, 6.499], [6.869, 9.859, 11.037], [3.846, 6.303, 11.001], [2.979, 3.093, 6.569], [4.031, 4.46, 13.001], [3.766, 5.393, 8.391], [9.77, 1.144, 8.756], [4.413, 2.364, 6.8], [4.093, 0.432, 12.054], [8.202, 1.289, 9.16], [4.173, 3.79, 10.468], [1.189, 4.68, 8.15], [5.832, 3.13, 6.492], [2.174, 0.235, 12.372], [2.469, 7.542, 7.531], [9.342, 5.638, 5.603], [0.954, 6.79, 11.728], [0.527, 2.942, 15.592], [9.357, 4.074, 6.05], [6.7, 7.83, 8.516], [0.802, 9.751, 7.53], [1.111, 6.553, 10.108], [0.252, 5.694, 9.011], [4.373, 0.968, 5.952], [9.897, 6.681, 8.011], [2.63, 5.498, 6.068], [8.103, 6.722, 10.618], [3.447, 0.871, 8.953], [8.311, 1.764, 12.699], [0.542, 10.059, 10.253], [6.15, 3.182, 12.078], [10.02, 6.239, 12.194], [7.42, 2.819, 6.772], [1.883, 1.278, 8.77], [4.485, 6.95, 13.499], [0.444, 3.66, 5.962], [4.423, 2.023, 8.388], [1.805, 4.212, 6.694], [0.62, 0.262, 8.77], [5.749, 0.357, 11.573], [3.784, 10.035, 8.092], [9.432, 7.019, 6.471], [6.34, 7.835, 6.938], [9.086, 8.368, 19.87], [9.749, 4.825, 9.924], [6.708, 7.131, 9.951], [2.0, 6.022, 12.684], [8.34, 2.939, 5.364], [7.462, 1.465, 7.705], [4.352, 10.012, 13.391], [3.633, 0.41, 10.465], [4.586, 3.32, 11.973], [8.999, 5.498, 11.192], [3.601, 5.991, 12.582], [3.541, 6.37, 7.116], [8.438, 3.956, 7.448], [7.633, 10.373, 9.719], [2.795, 9.296, 5.794], [7.691, 2.868, 11.77], [5.598, 9.187, 6.374], [10.403, 10.473, 13.062], [0.24, 7.899, 5.927], [0.895, 9.894, 11.809], [7.715, 3.165, 21.609], [4.736, 5.423, 15.89], [2.25, 6.374, 19.563], [1.214, 4.426, 15.74], [7.714, 10.166, 21.609], [3.876, 1.411, 22.106], [8.811, 2.726, 17.852], [1.211, 6.66, 23.201], [7.759, 1.413, 23.566], [10.243, 6.662, 21.807], [10.242, 3.162, 21.809], [7.721, 3.168, 19.484], [2.506, 4.911, 23.577], [1.211, 3.16, 23.202], [0.797, 7.099, 18.402], [1.152, 1.56, 19.639], [8.935, 1.332, 19.983], [7.758, 4.913, 23.564], [6.466, 3.16, 23.196], [3.092, 8.413, 19.874], [9.128, 4.911, 22.094], [2.462, 3.149, 19.428], [4.755, 5.026, 17.845], [7.351, 10.252, 19.466], [0.065, 1.411, 23.622], [4.271, 1.049, 16.011], [8.109, 4.983, 16.321], [5.319, 1.41, 23.627], [3.675, 1.269, 19.838], [2.962, 6.054, 17.733], [1.212, 10.16, 23.202], [0.064, 4.912, 23.623], [2.465, 6.664, 21.62], [6.614, 2.405, 16.193], [1.332, 6.271, 16.471], [6.158, 3.68, 18.411], [5.416, 1.754, 17.577], [10.241, 10.16, 21.81], [5.767, 6.426, 18.648], [0.815, 9.903, 18.316], [4.989, 10.161, 21.814], [6.465, 6.66, 23.195], [2.506, 1.414, 23.578], [5.318, 8.41, 23.627], [7.027, 9.216, 16.306], [9.129, 1.411, 22.094], [1.207, 4.633, 19.447], [2.464, 3.165, 21.618], [7.716, 6.665, 21.609], [7.382, 6.926, 19.534], [2.532, 7.194, 15.36], [2.506, 8.413, 23.576], [3.878, 8.41, 22.104], [7.956, 7.671, 17.577], [9.913, 8.444, 18.03], [5.318, 4.91, 23.627], [7.758, 8.412, 23.563], [8.416, 5.032, 19.913], [2.386, 10.269, 19.597], [10.176, 1.232, 18.297], [0.064, 8.41, 23.624], [4.989, 3.161, 21.814], [8.735, 10.201, 17.739], [6.466, 10.16, 23.196], [9.129, 8.411, 22.093], [3.682, 3.145, 17.707], [6.412, 1.493, 19.501], [6.449, 8.601, 19.974], [4.99, 6.66, 21.812], [3.876, 4.91, 22.105], [2.464, 10.167, 21.62], [3.738, 4.848, 19.946], [1.422, 0.562, 14.007], [1.468, 2.242, 14.439], [6.076, 10.26, 17.727], [6.173, 8.457, 13.393], [2.13, 10.038, 15.136], [3.574, 3.161, 15.208], [3.855, 10.078, 15.143], [8.596, 0.21, 13.358], [10.034, 7.278, 16.199], [8.355, 6.611, 16.084], [0.85, 2.158, 16.986], [7.923, 9.542, 12.218], [8.139, 3.277, 16.256], [4.257, 7.01, 15.287], [4.975, 8.684, 15.613], [7.3, 7.556, 15.092], [9.484, 2.81, 15.213], [3.919, 1.997, 12.568], [7.782, 10.236, 14.832]]}, "run_times": ["melt and quench of 2 cells with the learned potential PET-MAD, 64 runs (163 atoms): 1,989 to 5,285 s each on 4 vCPUs (AMD EPYC, Intel Xeon).", "r²SCAN relaxation, 127 runs (163 atoms): 100 to 832 s each on 16 vCPUs (AMD EPYC, Intel Xeon).", "HSE06 single point, 4 runs (163 atoms): 403 to 799 s each on 16 vCPUs (AMD EPYC, Intel Xeon)."]}